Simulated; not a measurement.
{"formula": "SrP3", "space_group": "C2/m", "property": "barrier to an atom's migration", "of": {"atom": "Sr", "mechanism": "vacancy", "path": "the easiest that leads in all three directions"}, "method": {"name": "r²SCAN in a supercell, on paths from nudged elastic bands in the learned potential PET-MAD", "program": "The DFT code, with UPET 0.3.1 and ASE 3.30 for the paths", "known_error": "For vacancies in eight pure metals in our tests, plain r²SCAN missed measured barriers by 0.12 eV on average."}, "notes": ["The barrier is the least energy, above the lowest form of one isolated vacancy, at which the hops that were found join into one network in three directions. The energy to make the vacancy, its binding to other defects, and zero-point motion are left out.", "The supercell has 48 atoms and repeats every 9.2 Å, with the crystal's lattice held. The vacancy is neutral, since the crystal comes out as a metal. If the real one has a gap, its vacancy may be charged, and have another barrier.", "The potential's own figures and the size corrections come from structures that the learned potential PET-MAD relaxed and DFT didn't. The potential was trained on r²SCAN.", "Each energy has its own size correction, for the strain between the defect and its periodic copies, which the potential finds in a cell of 288 atoms.", "The search follows a limited number of forms and hops, and can miss a lower path.", "Fixed settings of the search for hops, unless a run says otherwise: BFGS relaxes the defect's forms to 0.015 eV/Å or for 150 steps, whichever comes first. Each hop is first relaxed halfway along, in up to 5 of the roomiest ways past the atoms in between. Only hops that may bear on a barrier, and a few more, get a band, by one of those ways. Another way gets one only if its middle lies below that band's top, so a lower way can be missed. A band starts with 5 to 9 images between its ends, and has springs of 1 eV/Å² and the improved tangent. FIRE moves it to 0.3 eV/Å or for 25 steps, and then, with its top image climbing and looser limits for the others, to 0.04 eV/Å or for 80 steps. A band that passes a resting place is split there. A top image that hasn't settled is then moved on its own, by BFGS. A hop is given up if its ends relax to other places, if over 0.12 eV/Å is left on its top image, or if an atom jumps over 2.2 Å between images. In a larger cell BFGS relaxes each form and saddle to 0.01 eV/Å or for 110 steps, with a saddle kept from moving along its unstable mode, or along its band if none is found. It counts as lost there if its fastest atom's distance to one of its 4 nearest neighbours changes by over 0.3 Å. Any band still running 120 minutes into the search is stopped, and so is any relaxation at 180 minutes.", "Fixed settings of the denser bands in PET-MAD: up to 12 hops that still have no saddle, and may decide the easiest path or the barrier that was asked for, get such bands from two starts, and keep the lower. Those have 7 to 35 images between their ends, whatever number the run has set, and springs of 5 eV/Å². FIRE moves them whole for up to 250 steps, and only then do their top images climb, by BFGS. They are given up 220 minutes into the search, and in this potential the search's other two limits on time are 180 minutes longer than usual.", "Fixed settings of DFT's correction of a hop: it takes up to 10 quasi-Newton steps, which start from the potential's force constants and move no atom over 0.2 Å. They end once the next is predicted to change the energy by under 0.02 eV, or 0.06 after the last that is allowed, and that change is added. A saddle whose first forces reach 0.15 eV/Å (rms) is also tested by a step off it, if any step is left.", "The remaining notes are on the crystal's structure and ground state.", "The measured crystal that matches it was made under high pressure, and may be only metastable at normal pressure."], "caution": "The crystal's structure or ground state is in some doubt; see the notes after the results.", "structure": {"cell": {"a": 9.199, "b": 7.343, "c": 5.747, "beta": 113.31}, "sites": [["Sr", "4i", 0.1624, 0, 0.3546], ["P", "4i", 0.4874, 0, 0.1884], ["P", "8j", 0.1406, 0.2463, 0.8215]], "relaxed_in": "r²SCAN", "starting_structure": "a measured one from the Crystallography Open Database"}, "values": {"barrier_in_all_three_directions_eV": 1.38, "hops_calculated_in_DFT": [{"between": "two Sr sites", "length_Å": 3.96, "direction": "along [1 0 −1]", "saddle_above_the_lowest_form_eV": 1.38}], "neighbours_of_the_moving_atom": {"at_the_limiting_saddle": "4 P at 2.81 Å", "nearest_other_atom_there": "P at 4.13 Å", "nearest_P_there_had_they_not_moved": "2.54 Å", "nearest_P_when_it_is_on_its_lattice_site": "10 at 3.04 to 3.49 Å"}, "size_correction_in_the_barrier_eV": -0.19, "by_the_learned_potential_alone": {"barrier_in_all_three_directions_eV": 1.5, "energies_along_the_limiting_hop_without_size_correction_eV": [0.0, 0.24, 0.83, 1.44, 1.69, 1.47, 0.86, 0.26, 0.02], "limiting_hop_bows_by_Å": 0.0}}, "ground_state": {"method": "r²SCAN", "program": "dft", "energy_above_hull_meV_per_atom": 0, "magnetic_order": "none"}, "notes_on_the_results": {"notes": ["The path also needs 2 other kinds of hop, with lower saddles, which this calculation left to the potential. Only hops between Sr's own sites were tried, though in an alloy a path through another element's may be lower.", "On the potential's vacancy and saddle, r²SCAN found forces of 0.19 eV/Å (rms). Relaxing them in r²SCAN moved atoms by up to 0.05 Å. That took 1 step for the vacancy and 1 step for the saddle.", "Of 6 candidate hops, the potential has a finished band for 3. The search dropped 1 of the 6 beforehand, for lying over about 5 eV halfway or for sliding to another resting place. With no correction for the cell's size, it has the limiting hop's top at 1.69 eV. The lowest hops that this calculation left to the potential are one of 3.99 Å in the ac plane, with its top at 0.92 eV; one of 4.09 Å, at 1.09 eV. Those with no finished band include one of 5.89 Å along ⟨110⟩, whose roughly relaxed middle lies at 2.70 eV.", "The easiest path, which crosses the crystal in the (2 0 −1) plane, takes 0.92 eV, by a calculation that rests partly on structures which only the potential relaxed.", "In the supercell the potential has 1.09 eV for the saddle that limits its own easiest path, and on the same structures, with no atom moved, a second potential, PET-OMat, has 0.95 eV.", "The remaining notes are on the crystal's structure and ground state.", "The ground state's bands, in r²SCAN, touch or overlap only slightly, and that functional can close a real gap."]}, "run_times": {"this_property": ["The learned potential PET-MAD, relaxations and nudged elastic bands for a vacancy's hops, then single points of the smaller cell in PET-OMat (47 atoms, at least 3 paths, minima and saddles relaxed again with 287 atoms): 2.0 min on 16 vCPUs (AMD EPYC).", "The learned potential PET-MAD, finite-difference Hessian to precondition DFT's steps, 2 runs (47 atoms): 46 to 47 s each on 4 vCPUs (AMD EPYC).", "r²SCAN single point, 5 runs (47 atoms, 48 k-points): 27 to 44 s each on 16 vCPUs (AMD EPYC), summing to 2.8 min.", "Together these used 83 vCPU-minutes."]}}